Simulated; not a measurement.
{"formula": "YIn(BO3)2", "space_group": "R-3", "property": "effective masses", "method": {"name": "r²SCAN without spin–orbit coupling or phonons, as the bare bands' conductivity masses, averaged over each edge's carriers at 300 K", "program": "The DFT code and BoltzTraP2 26.3.1", "known_error": "In our tests against HSE06 with spin–orbit coupling, r²SCAN's mean masses were 8% off for the electrons of 12 semiconductors and 13% off for the holes of nine, which were mostly too light."}, "notes": ["A carrier's mass is the harmonic mean over directions.", "The distance to the next band is the least at one k-point, among the states within 0.1 eV of the edge.", "Coordinates of k are in the reciprocal axes of the conventional cell.", "The remaining notes are on the crystal's structure and ground state.", "The gap in r²SCAN is typically 20 to 30% too narrow, by our tests."], "values": {"electron_mass_mₑ": 0.61, "electron_masses_by_direction_mₑ": {"in the ab plane": 0.55, "along c": 0.8}, "electron_density_of_states_mass_mₑ": 0.61, "effective_density_of_conduction_states_at_300_K_per_cm3": 1.2e+19, "conduction_bottom_at": "Γ", "distance_to_the_next_conduction_band_eV": 2.0, "hole_mass_mₑ": 1.9, "hole_masses_by_direction_mₑ": {"in the ab plane": 1.5, "along c": 3.5}, "hole_density_of_states_mass_mₑ": 5.1, "effective_density_of_valence_states_at_300_K_per_cm3": 2.9e+20, "valence_top_at": "zone-boundary point k = (0.5, 0, 0.5)", "distance_to_the_next_valence_band_eV": 0.21}, "structure": {"cell": {"a": 4.903, "c": 16.107}, "sites": [["Y", "3a", 0, 0, 0], ["In", "3b", 0, 0, 0.5], ["B", "6c", 0, 0, 0.245], ["O", "18f", 0.0096, 0.2855, 0.2469]], "relaxed_in": "r²SCAN", "starting_structure": "a calculated one, made by putting other elements into a structure from the Materials Project or the Crystallography Open Database and relaxing it with the learned potential PET-OMat"}, "ground_state": {"method": "r²SCAN", "program": "dft", "energy_above_hull_meV_per_atom": 15, "magnetic_order": "none"}, "run_times": {"this_property": ["r²SCAN single point with band energies (10 atoms, 98 k-points, bands at 114 k-points): 10 s on 4 vCPUs (AMD EPYC).", "r²SCAN single point with band energies, 4 runs (10 atoms, 98 k-points): from 6 s (bands at 292 k-points) to 8 s (bands at 320 k-points) on 16 vCPUs (AMD EPYC), summing to 28 s.", "BoltzTraP2, band interpolation and Boltzmann transport (10 atoms, 3 bands, 632 irreducible k-points): 11 s on 4 vCPUs (Intel Xeon).", "Together these used 8.9 vCPU-minutes."]}}